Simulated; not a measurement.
{"material": "WC on AlGaN₂(000-1)", "family": "contacts to nitride semiconductors", "design": {"semiconductor": "AlGaN2", "face": "(000-1)", "contact": "WC"}, "name": "WC on AlGaN₂(000-1)", "semiconductor": "AlGaN2", "semiconductor_face": "(000-1)", "contact": "WC", "contact_structure": "WC type", "contact_space_group": "P-6m2", "spin": "none, so any magnetic order is left out", "terminating_element": null, "segregated_element": null, "method": "Periodic cells of alternating semiconductor and contact, each with two interfaces and its own orientation of the contact, which takes the strain. The learned potential PET-MAD chose each cell's endings and arrangement. Our DFT code then relaxed all but the semiconductor's middle in r²SCAN (PAW, 480 eV). A barrier joins r²SCAN's Fermi level to the bulk's HSE06 band edges through the electrostatic potential in that middle, with spin–orbit coupling in the valence edge. It is the named face's, and the interface energy is the mean of that face's and the opposite one's. The interface energy is against the bulk semiconductor and the strained contact, whose strain energy is the learned potential's, at the chemical potentials given, which are in the middle of any range that is left free, and against the pure element for any added atoms. That with no reservoir has each cell at the potentials that favour it least, of those that the two crystals allow with the difference between the two mixed elements held as given. A relaxation has settled once its forces are under 0.12 eV/Å and the next step promises under 0.03 eV, or once they are under 0.35 eV/Å and two steps have gained under 0.03 eV.", "check_against_measurements": {"summary": "This method failed its comparison with measurements on such contacts. Against published electron barriers of 13 contacts on GaN and AlN, it was 1.16 eV off (root mean square), though studies of n-type and p-type layers differ by more than that among themselves. Within one study, the difference between two contacts was 1.00 eV off, which is worse than the 0.42 eV of predicting none. AlGaN₂, BN, most compounds and interface energies are unchecked. That comparison came before the search was made to favour stoichiometric faces, and a rerun of most of its cases was still worse than predicting none. The calculated gaps of GaN and AlN are 3.15 and 5.61 eV, against a measured 3.43 (Liu et al., MRS Proceedings) and 6.02 (Physical Review B 82, 075208, 2010). So these values are this method's, and aren't known to be a real contact's.", "properties": {}}, "notes": ["across this face the ordered alloy is a stack of pure planes, and each face is tried with only three of its four endings, so which parent compound's layer the contact meets, and a surplus of up to a plane, needn't be a preference", "on this polar face the barrier is rough, as the potential's slope in the semiconductor's middle is followed in a straight line to the face", "every interface is clean and at 0 K; the search lets the outer 3 to 4 Å of each crystal mix, which for a reactive metal can take up most or all of the contact, as that may be only 11 Å thick", "the search is short and can miss the lowest arrangement, and the barriers have no image lowering or band bending", "the k-mesh is shifted to leave out the zone's centre, so states at a band's very edge aren't sampled; a negative barrier means that the Fermi level lies in the band, and its size is rough", "VASP supplied the band edges' small steps from the k-mesh to the true extrema, and the spin–orbit shift", "the two mixed elements' chemical potentials differ as the energies of formation of AlN and GaN do, or as nearly as the contact allows", "in choosing the cells, any more or less N than a stoichiometric face has was priced at whichever end of the semiconductor's range of chemical potentials favours it least", "AlGaN₂ is an ordered crystal, which stands for the alloy with equal parts", "the search could add or remove outer atoms, so the element that meets the contact needn't be the one that usually ends this face"], "caution": "Some of these results are doubtful; see the notes after them.", "electron_barrier_eV": 1.47, "hole_barrier_eV": 2.71, "hse06_band_gap_eV": 4.18, "interface_energy_J_per_m2": 2.82, "interface_energy_with_no_reservoir_J_per_m2": 3.52, "values_are": "means over the cells", "cells_without_a_result": 0, "barrier_standard_error_eV": 0.14, "barrier_standard_error_is": "from these cells' scatter", "chemical_potentials_against_the_elements_eV": {"Al": -2.6, "Ga": -0.65, "N": -0.65, "W": -0.23, "C": -0.23}, "cells": [{"contact_face": "(10-10)", "contact_strains_percent": [-3.9, -5.5], "area_angstrom2": 60.0, "formula": "C41Al27Ga29N63W48", "electron_barrier_eV": 1.09, "hole_barrier_eV": 3.09, "interface_energy_J_per_m2": 2.07, "rough_electron_barrier_at_the_opposite_face_eV": 1.0, "k_mesh": [6, 2, 1], "largest_force_eV_per_angstrom": 0.105, "relaxation_settled": true, "thickest_mixed_layer_angstrom": 0.1, "contact_atoms": 89, "contact_atoms_over_3.6_angstrom_from_the_semiconductors": 56, "structure_from_the_learned_potential": {"lattice_angstrom": [[4.718, 2.724, 0.0], [-7.864, 8.172, 0.0], [2.476, -1.312, 36.321]], "species": ["W", "W", "W", "W", "W", "W", "W", "W", "C", "C", "C", "C", "C", "C", "C", "C", "W", "W", "W", "W", "W", "W", "W", "W", "N", "N", "N", "N", "C", "N", "N", "N", "Ga", "Ga", "Ga", "Ga", "Ga", "Ga", "Ga", "N", "N", "N", "N", "N", "N", "N", "Al", "Al", "Al", "Al", "Al", "Al", "Al", "N", "N", "N", "N", "N", "N", "N", "Ga", "Ga", "Ga", "Ga", "Ga", "Ga", "Ga", "N", "N", "N", "N", "N", "N", "N", "Al", "Al", "Al", "Al", "Al", "Al", "Al", "N", "N", "N", "N", "N", "N", "N", "Ga", "Ga", "Ga", "Ga", "Ga", "Ga", "Ga", "N", "N", "N", "N", "N", "N", "N", "Al", "Al", "Al", "Al", "Al", "Al", "Al", "N", "N", "N", "N", "N", "N", "N", "Ga", "Ga", "Ga", "Ga", "Ga", "Ga", "Ga", "N", "N", "N", "N", "N", "N", "N", "Al", "Al", "Al", "Al", "Al", "Al", "Ga", "N", "N", "N", "N", "N", "N", "N", "W", "W", "W", "W", "W", "W", "W", "W", "C", "C", "C", "C", "C", "C", "C", "C", "W", "W", "W", "W", "W", "W", "W", "W", "C", "C", "C", "C", "C", "C", "C", "C", "W", "W", "W", "W", "W", "W", "W", "W", "C", "C", "C", "C", "C", "C", "C", "C", "W", "W", "W", "W", "W", "W", "W", "W", "C", "C", "C", "C", "C", "C", "C", "C"], "cartesian_positions_angstrom": [[-2.216, 4.384, -13.378], [-0.838, 2.001, -13.369], [1.521, 3.364, -13.369], [0.145, 5.748, -13.378], [-4.968, 9.155, -13.371], [-7.327, 7.793, -13.371], [-1.233, 8.134, -13.379], [-3.594, 6.771, -13.379], [3.386, 2.853, -12.474], [-1.726, 6.259, -12.493], [-3.101, 8.641, -12.483], [2.009, 5.229, -12.48], [-0.35, 3.876, -12.473], [1.026, 1.49, -12.464], [-4.089, 4.893, -12.488], [-5.465, 7.279, -12.48], [-1.531, 3.196, -10.799], [-2.913, 5.579, -10.822], [-4.278, 7.954, -10.807], [2.211, 2.166, -10.781], [0.827, 4.556, -10.783], [-0.547, 6.945, -10.804], [-1.916, 9.317, -10.794], [-0.144, 0.809, -10.776], [-2.414, 7.421, -9.975], [-1.071, 5.092, -10.001], [-3.759, 9.777, -9.904], [2.718, 4.018, -9.919], [0.32, 2.712, -9.919], [-6.147, 8.484, -9.916], [-3.392, 3.71, -9.908], [-4.77, 6.099, -9.918], [0.032, 3.55, -7.978], [-4.726, 6.33, -7.918], [-6.277, 9.043, -7.921], [-3.172, 3.629, -7.909], [3.108, 3.68, -7.909], [-1.574, 6.342, -7.913], [-3.19, 9.134, -7.926], [-4.702, 8.144, -7.294], [-3.144, 5.449, -7.304], [-0.004, 5.402, -7.296], [-1.587, 2.758, -7.276], [-0.018, 0.044, -7.28], [1.609, 2.683, -7.254], [-1.6, 8.182, -7.297], [-4.712, 8.166, -5.372], [-3.145, 5.447, -5.374], [-1.579, 8.174, -5.374], [-1.572, 2.735, -5.367], [0.002, 5.433, -5.378], [-0.004, 0.015, -5.365], [1.584, 2.714, -5.358], [-6.284, 9.069, -4.816], [-4.719, 6.35, -4.828], [-3.147, 9.086, -4.827], [-3.152, 3.634, -4.825], [-1.572, 6.354, -4.832], [3.145, 3.642, -4.814], [0.007, 3.626, -4.815], [-6.291, 9.08, -2.846], [-4.718, 6.356, -2.846], [-3.145, 9.08, -2.846], [-3.145, 3.632, -2.846], [-1.573, 6.356, -2.846], [3.145, 3.632, -2.846], [0.0, 3.632, -2.846], [-4.718, 8.172, -2.178], [-3.145, 5.448, -2.178], [-1.573, 8.172, -2.178], [-1.573, 2.724, -2.178], [0.0, 5.448, -2.178], [0.0, 0.0, -2.178], [1.573, 2.724, -2.178], [-4.718, 8.172, -0.286], [-3.145, 5.448, -0.286], [-1.573, 8.172, -0.286], [-1.573, 2.724, -0.286], [0.0, 5.448, -0.286], [0.0, 0.0, -0.286], [1.573, 2.724, -0.286], [-6.291, 9.08, 0.286], [-4.718, 6.356, 0.286], [-3.145, 9.08, 0.286], [-3.145, 3.632, 0.286], [-1.573, 6.356, 0.286], [3.145, 3.632, 0.286], [0.0, 3.632, 0.286], [-6.291, 9.08, 2.252], [-4.718, 6.356, 2.252], [-3.145, 9.08, 2.252], [-3.145, 3.632, 2.252], [-1.573, 6.356, 2.252], [3.145, 3.632, 2.252], [0.0, 3.632, 2.252], [-4.718, 8.172, 2.919], [-3.145, 5.448, 2.919], [-1.573, 8.172, 2.919], [-1.573, 2.724, 2.919], [0.0, 5.448, 2.919], [0.0, 0.0, 2.919], [1.573, 2.724, 2.919], [-4.719, 8.172, 4.802], [-3.145, 5.446, 4.804], [-1.569, 8.172, 4.797], [-1.572, 2.726, 4.805], [0.002, 5.448, 4.803], [0.003, 0.002, 4.797], [1.571, 2.725, 4.803], [-6.293, 9.081, 5.397], [-4.719, 6.354, 5.394], [-3.142, 9.081, 5.382], [-3.146, 3.629, 5.406], [-1.571, 6.357, 5.391], [3.147, 3.631, 5.391], [-0.001, 3.634, 5.406], [-3.142, 9.081, 7.318], [3.148, 3.622, 7.332], [-1.574, 6.36, 7.333], [-4.716, 6.359, 7.344], [1.573, 0.912, 7.347], [0.003, 3.639, 7.358], [-3.154, 3.634, 7.36], [-4.704, 8.183, 8.0], [-3.135, 5.456, 8.024], [-1.575, 2.705, 8.024], [1.58, 2.733, 8.035], [-1.585, 8.171, 8.036], [-3.153, 10.884, 8.039], [-0.02, 5.456, 8.063], [-4.698, 8.182, 9.863], [-3.15, 5.497, 9.891], [1.609, 2.699, 9.904], [-1.55, 8.205, 9.899], [-7.818, 8.159, 9.901], [0.014, 5.48, 9.934], [-1.546, 2.747, 9.945], [-6.261, 9.055, 10.393], [-4.72, 6.395, 10.39], [-3.182, 3.705, 10.488], [0.076, 3.65, 10.522], [-3.156, 9.059, 10.624], [-1.621, 6.405, 10.638], [3.173, 3.506, 10.676], [-4.837, 6.469, 12.466], [-6.235, 8.89, 12.47], [-3.87, 10.239, 12.484], [-2.483, 7.836, 12.48], [-3.458, 4.068, 12.548], [0.243, 3.102, 12.569], [-1.124, 5.476, 12.625], [2.634, 4.423, 12.631], [-6.709, 6.996, 13.36], [-4.363, 8.35, 13.366], [-0.611, 7.356, 13.414], [-0.202, 1.2, 13.424], [-3.012, 5.978, 13.417], [2.122, 2.535, 13.425], [0.756, 4.948, 13.46], [-1.611, 3.592, 13.462], [-3.176, 9.036, 15.097], [-5.535, 7.673, 15.102], [-1.803, 6.656, 15.121], [3.312, 3.244, 15.127], [-4.164, 5.296, 15.132], [0.956, 1.877, 15.138], [-0.423, 4.265, 15.162], [-2.787, 2.91, 15.165], [-1.319, 8.528, 16.015], [-7.404, 8.172, 16.017], [-0.917, 2.387, 16.043], [-2.298, 4.786, 16.042], [-3.672, 7.17, 16.016], [-5.038, 9.538, 16.018], [1.445, 3.75, 16.044], [0.058, 6.146, 16.042], [-3.474, 4.101, 17.743], [-4.85, 6.485, 17.729], [-6.223, 8.862, 17.73], [0.264, 3.074, 17.745], [-1.115, 5.463, 17.743], [-2.491, 7.846, 17.729], [-3.863, 10.224, 17.73], [2.624, 4.435, 17.745], [-0.628, 7.335, 18.636], [-6.719, 6.99, 18.632], [-0.229, 1.197, 18.638], [-1.608, 3.585, 18.641], [-2.986, 5.973, 18.636], [-4.359, 8.352, 18.632], [2.13, 2.559, 18.638], [0.751, 4.947, 18.641], [-2.785, 2.905, 20.342], [-4.163, 5.291, 20.341], [-5.537, 7.672, 20.341], [0.952, 1.881, 20.342], [-0.426, 4.267, 20.342], [-1.804, 6.654, 20.341], [-3.178, 9.034, 20.339], [3.31, 3.243, 20.342], [0.061, 6.139, 21.24], [-1.314, 8.523, 21.244], [-7.407, 8.179, 21.245], [-0.92, 2.39, 21.24], [-2.298, 4.777, 21.24], [-3.674, 7.161, 21.244], [-5.048, 9.541, 21.245], [1.439, 3.752, 21.241]]}, "structure_relaxed_in_r2scan": {"lattice_angstrom": [[4.718, 2.724, 0.0], [-7.864, 8.172, 0.0], [2.466, -1.311, 36.246]], "species": ["W", "W", "W", "W", "W", "W", "W", "W", "C", "C", "C", "C", "C", "C", "C", "C", "W", "W", "W", "W", "W", "W", "W", "W", "N", "N", "N", "N", "C", "N", "N", "N", "Ga", "Ga", "Ga", "Ga", "Ga", "Ga", "Ga", "N", "N", "N", "N", "N", "N", "N", "Al", "Al", "Al", "Al", "Al", "Al", "Al", "N", "N", "N", "N", "N", "N", "N", "Ga", "Ga", "Ga", "Ga", "Ga", "Ga", "Ga", "N", "N", "N", "N", "N", "N", "N", "Al", "Al", "Al", "Al", "Al", "Al", "Al", "N", "N", "N", "N", "N", "N", "N", "Ga", "Ga", "Ga", "Ga", "Ga", "Ga", "Ga", "N", "N", "N", "N", "N", "N", "N", "Al", "Al", "Al", "Al", "Al", "Al", "Al", "N", "N", "N", "N", "N", "N", "N", "Ga", "Ga", "Ga", "Ga", "Ga", "Ga", "Ga", "N", "N", "N", "N", "N", "N", "N", "Al", "Al", "Al", "Al", "Al", "Al", "Ga", "N", "N", "N", "N", "N", "N", "N", "W", "W", "W", "W", "W", "W", "W", "W", "C", "C", "C", "C", "C", "C", "C", "C", "W", "W", "W", "W", "W", "W", "W", "W", "C", "C", "C", "C", "C", "C", "C", "C", "W", "W", "W", "W", "W", "W", "W", "W", "C", "C", "C", "C", "C", "C", "C", "C", "W", "W", "W", "W", "W", "W", "W", "W", "C", "C", "C", "C", "C", "C", "C", "C"], "cartesian_positions_angstrom": [[-2.227, 4.388, -13.348], [-0.85, 2.006, -13.341], [1.51, 3.367, -13.341], [0.134, 5.751, -13.347], [-4.98, 9.159, -13.342], [-7.339, 7.798, -13.342], [-1.244, 8.137, -13.349], [-3.604, 6.774, -13.35], [3.376, 2.861, -12.441], [-1.734, 6.265, -12.461], [-3.11, 8.648, -12.452], [2.002, 5.234, -12.442], [-0.358, 3.883, -12.447], [1.017, 1.496, -12.436], [-4.096, 4.898, -12.448], [-5.473, 7.285, -12.445], [-1.536, 3.21, -10.794], [-2.918, 5.588, -10.812], [-4.283, 7.962, -10.8], [2.198, 2.173, -10.777], [0.81, 4.564, -10.774], [-0.562, 6.946, -10.778], [-1.927, 9.318, -10.779], [-0.151, 0.816, -10.769], [-2.429, 7.431, -9.942], [-1.09, 5.106, -9.959], [-3.773, 9.786, -9.885], [2.709, 4.019, -9.904], [0.308, 2.717, -9.899], [-6.155, 8.483, -9.894], [-3.394, 3.706, -9.889], [-4.779, 6.104, -9.898], [0.029, 3.546, -7.988], [-4.731, 6.326, -7.923], [-6.285, 9.034, -7.94], [-3.181, 3.631, -7.917], [3.095, 3.678, -7.932], [-1.564, 6.347, -7.975], [-3.188, 9.132, -7.954], [-4.703, 8.146, -7.288], [-3.138, 5.453, -7.299], [-0.004, 5.4, -7.282], [-1.592, 2.754, -7.272], [-0.029, 0.043, -7.275], [1.608, 2.675, -7.25], [-1.602, 8.183, -7.281], [-4.712, 8.166, -5.383], [-3.14, 5.45, -5.388], [-1.578, 8.174, -5.383], [-1.573, 2.734, -5.378], [0.001, 5.435, -5.387], [-0.005, 0.012, -5.377], [1.583, 2.714, -5.368], [-6.285, 9.07, -4.807], [-4.716, 6.352, -4.816], [-3.148, 9.086, -4.814], [-3.15, 3.636, -4.813], [-1.57, 6.355, -4.816], [3.145, 3.641, -4.804], [0.006, 3.625, -4.806], [-6.291, 9.08, -2.846], [-4.718, 6.356, -2.846], [-3.145, 9.08, -2.846], [-3.145, 3.632, -2.846], [-1.573, 6.356, -2.846], [3.145, 3.632, -2.846], [0.0, 3.632, -2.846], [-4.718, 8.172, -2.178], [-3.145, 5.448, -2.178], [-1.573, 8.172, -2.178], [-1.573, 2.724, -2.178], [0.0, 5.448, -2.178], [0.0, 0.0, -2.178], [1.573, 2.724, -2.178], [-4.718, 8.172, -0.286], [-3.145, 5.448, -0.286], [-1.573, 8.172, -0.286], [-1.573, 2.724, -0.286], [0.0, 5.448, -0.286], [0.0, 0.0, -0.286], [1.573, 2.724, -0.286], [-6.291, 9.08, 0.286], [-4.718, 6.356, 0.286], [-3.145, 9.08, 0.286], [-3.145, 3.632, 0.286], [-1.573, 6.356, 0.286], [3.145, 3.632, 0.286], [0.0, 3.632, 0.286], [-6.291, 9.08, 2.252], [-4.718, 6.356, 2.252], [-3.145, 9.08, 2.252], [-3.145, 3.632, 2.252], [-1.573, 6.356, 2.252], [3.145, 3.632, 2.252], [0.0, 3.632, 2.252], [-4.718, 8.172, 2.919], [-3.145, 5.448, 2.919], [-1.573, 8.172, 2.919], [-1.573, 2.724, 2.919], [0.0, 5.448, 2.919], [0.0, 0.0, 2.919], [1.573, 2.724, 2.919], [-4.714, 8.171, 4.813], [-3.141, 5.446, 4.814], [-1.565, 8.172, 4.808], [-1.567, 2.724, 4.814], [0.006, 5.448, 4.811], [0.007, 0.0, 4.807], [1.576, 2.724, 4.812], [-6.287, 9.08, 5.389], [-4.713, 6.354, 5.389], [-3.136, 9.081, 5.38], [-3.141, 3.63, 5.394], [-1.566, 6.357, 5.387], [3.154, 3.628, 5.382], [0.006, 3.634, 5.393], [-3.127, 9.081, 7.333], [3.164, 3.62, 7.337], [-1.561, 6.361, 7.344], [-4.706, 6.356, 7.351], [1.584, 0.909, 7.352], [0.014, 3.64, 7.357], [-3.139, 3.629, 7.359], [-4.696, 8.179, 7.988], [-3.127, 5.449, 8.004], [-1.559, 2.708, 7.99], [1.589, 2.73, 8.009], [-1.566, 8.174, 8.025], [-3.134, 10.887, 8.025], [-0.001, 5.454, 8.036], [-4.669, 8.193, 9.878], [-3.115, 5.489, 9.894], [1.629, 2.715, 9.898], [-1.542, 8.199, 9.92], [-7.807, 8.155, 9.918], [0.011, 5.487, 9.936], [-1.527, 2.714, 9.943], [-6.236, 9.077, 10.404], [-4.682, 6.395, 10.403], [-3.153, 3.688, 10.475], [0.09, 3.66, 10.489], [-3.138, 9.065, 10.57], [-1.59, 6.392, 10.558], [3.188, 3.524, 10.593], [-4.881, 6.463, 12.48], [-6.267, 8.875, 12.484], [-3.888, 10.247, 12.538], [-2.498, 7.843, 12.543], [-3.484, 4.057, 12.535], [0.211, 3.112, 12.54], [-1.146, 5.487, 12.631], [2.613, 4.423, 12.637], [-6.734, 7.0, 13.403], [-4.397, 8.35, 13.378], [-0.631, 7.348, 13.443], [-0.237, 1.212, 13.442], [-3.032, 5.972, 13.422], [2.091, 2.546, 13.428], [0.735, 4.945, 13.469], [-1.634, 3.6, 13.467], [-3.202, 9.037, 15.12], [-5.56, 7.676, 15.124], [-1.826, 6.653, 15.143], [3.285, 3.248, 15.144], [-4.187, 5.298, 15.145], [0.931, 1.881, 15.146], [-0.448, 4.268, 15.167], [-2.81, 2.911, 15.167], [-1.341, 8.53, 16.027], [-7.43, 8.178, 16.027], [-0.94, 2.393, 16.048], [-2.318, 4.787, 16.047], [-3.691, 7.172, 16.026], [-5.061, 9.544, 16.027], [1.423, 3.756, 16.047], [0.039, 6.147, 16.047], [-3.497, 4.101, 17.74], [-4.873, 6.485, 17.73], [-6.247, 8.865, 17.731], [0.24, 3.077, 17.74], [-1.138, 5.465, 17.743], [-2.514, 7.848, 17.734], [-3.888, 10.227, 17.734], [2.6, 4.438, 17.744], [-0.647, 7.339, 18.628], [-6.739, 6.995, 18.625], [-0.25, 1.202, 18.628], [-1.628, 3.589, 18.631], [-3.007, 5.977, 18.628], [-4.381, 8.356, 18.625], [2.11, 2.563, 18.628], [0.731, 4.951, 18.63], [-2.807, 2.908, 20.322], [-4.185, 5.294, 20.322], [-5.56, 7.675, 20.322], [0.929, 1.885, 20.322], [-0.448, 4.27, 20.32], [-1.826, 6.656, 20.321], [-3.201, 9.038, 20.322], [3.288, 3.247, 20.323], [0.042, 6.144, 21.212], [-1.334, 8.529, 21.217], [-7.426, 8.185, 21.217], [-0.939, 2.396, 21.215], [-2.317, 4.782, 21.214], [-3.693, 7.167, 21.218], [-5.068, 9.547, 21.218], [1.419, 3.758, 21.213]]}}, {"contact_face": "(10-11)", "contact_strains_percent": [3.0, -5.9], "area_angstrom2": 42.8, "formula": "C24Al20Ga21N44W29", "electron_barrier_eV": 1.59, "hole_barrier_eV": 2.59, "interface_energy_J_per_m2": 3.11, "rough_electron_barrier_at_the_opposite_face_eV": 1.15, "k_mesh": [6, 4, 1], "largest_force_eV_per_angstrom": 0.103, "relaxation_settled": true, "thickest_mixed_layer_angstrom": 0.3, "contact_atoms": 53, "contact_atoms_over_3.6_angstrom_from_the_semiconductors": 34, "structure_from_the_learned_potential": {"lattice_angstrom": [[4.718, 2.724, 0.0], [-6.291, 5.448, 0.0], [-3.621, 0.538, 35.564]], "species": ["C", "C", "C", "C", "W", "W", "W", "W", "C", "C", "C", "C", "W", "W", "W", "W", "N", "N", "N", "Ga", "Ga", "Ga", "Ga", "N", "N", "N", "N", "N", "Ga", "Ga", "Al", "Al", "Al", "Al", "Al", "N", "N", "N", "N", "N", "Ga", "Ga", "Ga", "Ga", "Ga", "N", "N", "N", "N", "N", "Al", "Al", "Al", "Al", "Al", "N", "N", "N", "N", "N", "Ga", "Ga", "Ga", "Ga", "Ga", "N", "N", "N", "N", "N", "Al", "Al", "Al", "Al", "Al", "N", "N", "N", "N", "N", "Ga", "Ga", "Ga", "Ga", "Ga", "N", "N", "N", "N", "N", "Al", "Al", "Al", "Al", "Al", "N", "N", "N", "N", "N", "W", "N", "W", "W", "W", "W", "C", "C", "C", "C", "W", "W", "W", "W", "C", "C", "C", "C", "W", "W", "W", "W", "C", "C", "C", "C", "W", "W", "W", "W", "C", "C", "C", "C", "W", "W", "W", "W"], "cartesian_positions_angstrom": [[-1.634, 7.765, -13.662], [0.726, 2.333, -13.654], [-2.41, 5.04, -13.664], [1.517, 5.051, -13.662], [-1.214, 1.537, -13.338], [-0.405, 4.256, -13.35], [-4.336, 4.253, -13.333], [2.731, 1.541, -13.349], [-1.274, 3.064, -11.846], [-0.442, 5.759, -11.834], [2.679, 3.052, -11.817], [-4.437, 5.799, -11.828], [0.704, 2.352, -11.407], [-1.663, 7.723, -11.43], [-2.321, 4.958, -11.397], [1.508, 5.034, -11.292], [0.746, 3.714, -9.958], [-3.078, 3.814, -9.931], [-2.2, 6.527, -9.905], [2.143, 0.636, -9.876], [0.076, 3.665, -8.148], [-1.616, 6.341, -8.038], [-3.147, 3.654, -8.034], [1.547, 2.746, -7.231], [-1.517, 2.753, -7.408], [-0.012, 5.457, -7.398], [-1.603, 8.119, -7.234], [-3.102, 5.407, -7.206], [3.14, 3.624, -7.659], [-4.729, 6.332, -7.668], [-3.117, 5.426, -5.341], [-1.56, 2.759, -5.414], [0.0, 5.451, -5.447], [-0.005, -0.031, -5.322], [1.549, 2.742, -5.327], [-4.716, 6.354, -4.828], [-3.145, 3.608, -4.837], [-1.555, 6.341, -4.805], [3.146, 3.651, -4.851], [-0.013, 3.652, -4.828], [-4.718, 6.356, -2.846], [-3.145, 3.632, -2.846], [-1.573, 6.356, -2.846], [3.145, 3.632, -2.846], [0.0, 3.632, -2.846], [-3.145, 5.448, -2.178], [-1.573, 2.724, -2.178], [0.0, 5.448, -2.178], [0.0, 0.0, -2.178], [1.573, 2.724, -2.178], [-3.145, 5.448, -0.286], [-1.573, 2.724, -0.286], [0.0, 5.448, -0.286], [0.0, 0.0, -0.286], [1.573, 2.724, -0.286], [-4.718, 6.356, 0.286], [-3.145, 3.632, 0.286], [-1.573, 6.356, 0.286], [3.145, 3.632, 0.286], [0.0, 3.632, 0.286], [-4.718, 6.356, 2.252], [-3.145, 3.632, 2.252], [-1.573, 6.356, 2.252], [3.145, 3.632, 2.252], [0.0, 3.632, 2.252], [-3.145, 5.448, 2.919], [-1.573, 2.724, 2.919], [0.0, 5.448, 2.919], [0.0, 0.0, 2.919], [1.573, 2.724, 2.919], [-3.146, 5.45, 4.808], [-1.574, 2.721, 4.81], [0.003, 5.451, 4.806], [0.003, 0.003, 4.804], [1.575, 2.721, 4.803], [-4.719, 6.356, 5.404], [-3.145, 3.636, 5.394], [-1.573, 6.362, 5.387], [3.146, 3.622, 5.397], [0.003, 3.63, 5.38], [0.005, 3.622, 7.323], [-1.572, 6.378, 7.332], [3.142, 3.608, 7.352], [1.571, 0.916, 7.362], [-3.144, 3.642, 7.35], [-1.568, 2.708, 7.982], [-0.015, 5.442, 7.989], [-3.129, 5.47, 8.032], [1.558, 2.726, 8.06], [0.008, 0.007, 8.071], [-1.546, 2.664, 9.837], [-0.053, 5.404, 9.845], [-3.105, 5.497, 9.905], [1.543, 2.723, 9.961], [0.029, 0.038, 9.968], [-3.15, 3.617, 10.287], [-0.077, 3.629, 10.501], [3.118, 3.605, 10.505], [-4.643, 6.358, 10.545], [-1.52, 6.399, 10.561], [-3.164, 3.265, 12.192], [0.043, 1.751, 12.57], [-0.933, 6.472, 12.558], [2.904, 3.677, 12.641], [-0.674, 3.695, 12.651], [-4.373, 6.426, 12.656], [-1.984, 2.573, 14.181], [-5.198, 5.276, 14.227], [1.957, 2.557, 14.246], [-1.209, 5.268, 14.298], [-3.137, 4.502, 14.519], [0.015, 1.772, 14.615], [0.828, 4.498, 14.626], [-2.379, 7.205, 14.633], [0.734, 6.073, 16.163], [-0.053, 3.335, 16.197], [3.863, 3.33, 16.202], [-3.224, 6.053, 16.204], [-1.197, 5.263, 16.485], [-1.978, 2.548, 16.49], [1.946, 2.537, 16.505], [-5.134, 5.255, 16.488], [-1.271, 6.808, 18.084], [-2.055, 4.084, 18.084], [1.875, 4.092, 18.086], [1.087, 1.359, 18.092], [-3.196, 6.013, 18.401], [0.738, 6.017, 18.397], [-0.05, 3.294, 18.405], [3.881, 3.294, 18.408], [3.027, 2.11, 19.997], [-4.051, 4.835, 19.987], [-0.121, 4.836, 19.988], [-0.909, 2.113, 19.996], [1.104, 1.319, 20.312], [-1.257, 6.764, 20.305], [-2.046, 4.042, 20.307], [1.885, 4.042, 20.31]]}, "structure_relaxed_in_r2scan": {"lattice_angstrom": [[4.718, 2.724, 0.0], [-6.291, 5.448, 0.0], [-3.552, 0.444, 35.519]], "species": ["C", "C", "C", "C", "W", "W", "W", "W", "C", "C", "C", "C", "W", "W", "W", "W", "N", "N", "N", "Ga", "Ga", "Ga", "Ga", "N", "N", "N", "N", "N", "Ga", "Ga", "Al", "Al", "Al", "Al", "Al", "N", "N", "N", "N", "N", "Ga", "Ga", "Ga", "Ga", "Ga", "N", "N", "N", "N", "N", "Al", "Al", "Al", "Al", "Al", "N", "N", "N", "N", "N", "Ga", "Ga", "Ga", "Ga", "Ga", "N", "N", "N", "N", "N", "Al", "Al", "Al", "Al", "Al", "N", "N", "N", "N", "N", "Ga", "Ga", "Ga", "Ga", "Ga", "N", "N", "N", "N", "N", "Al", "Al", "Al", "Al", "Al", "N", "N", "N", "N", "N", "W", "N", "W", "W", "W", "W", "C", "C", "C", "C", "W", "W", "W", "W", "C", "C", "C", "C", "W", "W", "W", "W", "C", "C", "C", "C", "W", "W", "W", "W", "C", "C", "C", "C", "W", "W", "W", "W"], "cartesian_positions_angstrom": [[-1.622, 7.801, -13.615], [0.737, 2.367, -13.633], [-2.386, 5.076, -13.632], [1.532, 5.091, -13.636], [-1.212, 1.578, -13.325], [-0.389, 4.288, -13.331], [-4.322, 4.293, -13.299], [2.728, 1.58, -13.311], [-1.246, 3.089, -11.81], [-0.374, 5.768, -11.797], [2.698, 3.108, -11.782], [-4.435, 5.827, -11.797], [0.72, 2.354, -11.393], [-1.67, 7.77, -11.403], [-2.244, 4.989, -11.406], [1.549, 5.037, -11.304], [0.79, 3.69, -9.916], [-3.092, 3.894, -9.904], [-2.236, 6.529, -9.891], [2.176, 0.302, -9.855], [0.07, 3.666, -8.138], [-1.63, 6.357, -8.029], [-3.132, 3.654, -8.006], [1.56, 2.74, -7.244], [-1.521, 2.743, -7.382], [-0.014, 5.465, -7.379], [-1.621, 8.136, -7.226], [-3.11, 5.421, -7.189], [3.135, 3.626, -7.815], [-4.75, 6.341, -7.728], [-3.127, 5.431, -5.342], [-1.56, 2.741, -5.426], [-0.004, 5.45, -5.449], [-0.015, -0.021, -5.338], [1.56, 2.739, -5.353], [-4.721, 6.356, -4.807], [-3.144, 3.608, -4.822], [-1.559, 6.347, -4.792], [3.142, 3.648, -4.815], [-0.01, 3.645, -4.823], [-4.718, 6.356, -2.846], [-3.145, 3.632, -2.846], [-1.573, 6.356, -2.846], [3.145, 3.632, -2.846], [0.0, 3.632, -2.846], [-3.145, 5.448, -2.178], [-1.573, 2.724, -2.178], [0.0, 5.448, -2.178], [0.0, 0.0, -2.178], [1.573, 2.724, -2.178], [-3.145, 5.448, -0.286], [-1.573, 2.724, -0.286], [0.0, 5.448, -0.286], [0.0, 0.0, -0.286], [1.573, 2.724, -0.286], [-4.718, 6.356, 0.286], [-3.145, 3.632, 0.286], [-1.573, 6.356, 0.286], [3.145, 3.632, 0.286], [0.0, 3.632, 0.286], [-4.718, 6.356, 2.252], [-3.145, 3.632, 2.252], [-1.573, 6.356, 2.252], [3.145, 3.632, 2.252], [0.0, 3.632, 2.252], [-3.145, 5.448, 2.919], [-1.573, 2.724, 2.919], [0.0, 5.448, 2.919], [0.0, 0.0, 2.919], [1.573, 2.724, 2.919], [-3.151, 5.45, 4.814], [-1.577, 2.722, 4.817], [-0.002, 5.451, 4.813], [-0.003, 0.005, 4.81], [1.57, 2.723, 4.811], [-4.724, 6.358, 5.396], [-3.148, 3.636, 5.389], [-1.577, 6.363, 5.379], [3.142, 3.625, 5.392], [-0.002, 3.633, 5.376], [-0.005, 3.625, 7.332], [-1.579, 6.379, 7.331], [3.133, 3.613, 7.36], [1.562, 0.919, 7.364], [-3.15, 3.641, 7.355], [-1.576, 2.712, 7.978], [-0.023, 5.448, 7.977], [-3.138, 5.47, 8.007], [1.551, 2.728, 8.039], [0.001, 0.004, 8.051], [-1.554, 2.673, 9.861], [-0.06, 5.412, 9.852], [-3.127, 5.488, 9.896], [1.536, 2.734, 9.962], [0.006, 0.032, 9.964], [-3.164, 3.629, 10.297], [-0.07, 3.644, 10.481], [3.114, 3.608, 10.476], [-4.667, 6.362, 10.514], [-1.554, 6.388, 10.561], [-3.172, 3.266, 12.231], [0.012, 1.771, 12.576], [-0.924, 6.471, 12.544], [2.881, 3.693, 12.636], [-0.679, 3.712, 12.645], [-4.46, 6.476, 12.625], [-1.98, 2.604, 14.136], [-5.206, 5.301, 14.222], [1.951, 2.588, 14.253], [-1.208, 5.268, 14.253], [-3.148, 4.519, 14.534], [0.009, 1.781, 14.62], [0.843, 4.496, 14.638], [-2.406, 7.221, 14.626], [0.748, 6.066, 16.161], [-0.05, 3.333, 16.186], [3.877, 3.336, 16.188], [-3.21, 6.068, 16.191], [-1.186, 5.257, 16.475], [-1.978, 2.542, 16.499], [1.958, 2.535, 16.505], [-5.132, 5.253, 16.481], [-1.229, 6.789, 18.069], [-2.014, 4.066, 18.07], [1.917, 4.072, 18.084], [1.128, 1.331, 18.078], [-3.163, 5.994, 18.391], [0.769, 5.998, 18.391], [-0.017, 3.272, 18.4], [3.917, 3.27, 18.404], [3.084, 2.074, 19.984], [-3.989, 4.799, 19.973], [-0.053, 4.8, 19.978], [-0.844, 2.074, 19.985], [1.16, 1.277, 20.307], [-1.203, 6.73, 20.298], [-1.988, 4.003, 20.296], [1.944, 4.001, 20.305]]}}, {"contact_face": "(10-11)", "contact_strains_percent": [3.0, -5.9], "area_angstrom2": 42.8, "formula": "C25Al20Ga21N43W29", "electron_barrier_eV": 1.77, "hole_barrier_eV": 2.41, "interface_energy_J_per_m2": 3.34, "rough_electron_barrier_at_the_opposite_face_eV": 1.11, "k_mesh": [6, 4, 1], "largest_force_eV_per_angstrom": 0.113, "relaxation_settled": true, "thickest_mixed_layer_angstrom": 0.0, "contact_atoms": 54, "contact_atoms_over_3.6_angstrom_from_the_semiconductors": 40, "structure_from_the_learned_potential": {"lattice_angstrom": [[4.718, 2.724, 0.0], [-6.291, 5.448, 0.0], [-2.655, 2.047, 35.589]], "species": ["C", "C", "C", "C", "W", "W", "W", "W", "C", "C", "C", "C", "W", "W", "W", "W", "N", "N", "N", "Ga", "Ga", "Ga", "Ga", "N", "N", "N", "N", "N", "Ga", "Ga", "Al", "Al", "Al", "Al", "Al", "N", "N", "N", "N", "N", "Ga", "Ga", "Ga", "Ga", "Ga", "N", "N", "N", "N", "N", "Al", "Al", "Al", "Al", "Al", "N", "N", "N", "N", "N", "Ga", "Ga", "Ga", "Ga", "Ga", "N", "N", "N", "N", "N", "Al", "Al", "Al", "Al", "Al", "N", "N", "N", "N", "N", "Ga", "Ga", "Ga", "Ga", "Ga", "N", "N", "N", "N", "N", "Al", "Al", "Al", "Al", "Al", "N", "N", "N", "N", "N", "W", "C", "W", "W", "W", "W", "C", "C", "C", "C", "W", "W", "W", "W", "C", "C", "C", "C", "W", "W", "W", "W", "C", "C", "C", "C", "W", "W", "W", "W", "C", "C", "C", "C", "W", "W", "W", "W"], "cartesian_positions_angstrom": [[0.067, 2.375, -13.693], [0.844, 5.096, -13.687], [-3.082, 5.089, -13.694], [3.999, 2.359, -13.682], [-1.158, 5.878, -13.38], [-1.952, 3.158, -13.356], [-5.067, 5.873, -13.366], [1.994, 3.148, -13.373], [-5.004, 4.347, -11.884], [-1.125, 4.385, -11.868], [-1.852, 1.615, -11.84], [2.043, 1.638, -11.841], [0.079, 2.418, -11.464], [4.032, 2.328, -11.436], [0.75, 5.189, -11.408], [-3.078, 5.106, -11.304], [-3.249, 3.643, -9.942], [0.55, 3.584, -9.928], [-2.285, 6.416, -9.977], [2.5, 3.87, -9.92], [-1.633, 6.346, -8.158], [-3.161, 3.636, -8.039], [0.023, 3.653, -8.033], [1.549, 2.737, -7.208], [-0.041, 5.47, -7.395], [-1.553, 2.8, -7.278], [-1.562, 8.114, -7.285], [-3.117, 5.424, -7.284], [-4.7, 6.353, -7.552], [3.175, 3.658, -7.731], [-3.111, 5.418, -5.367], [-1.566, 2.76, -5.377], [-0.009, 5.455, -5.447], [-0.006, -0.04, -5.345], [1.554, 2.748, -5.312], [-4.713, 6.345, -4.854], [-3.158, 3.617, -4.831], [-1.568, 6.339, -4.817], [3.156, 3.642, -4.835], [-0.005, 3.657, -4.813], [-4.718, 6.356, -2.846], [-3.145, 3.632, -2.846], [-1.573, 6.356, -2.846], [3.145, 3.632, -2.846], [0.0, 3.632, -2.846], [-3.145, 5.448, -2.178], [-1.573, 2.724, -2.178], [0.0, 5.448, -2.178], [0.0, 0.0, -2.178], [1.573, 2.724, -2.178], [-3.145, 5.448, -0.286], [-1.573, 2.724, -0.286], [0.0, 5.448, -0.286], [0.0, 0.0, -0.286], [1.573, 2.724, -0.286], [-4.718, 6.356, 0.286], [-3.145, 3.632, 0.286], [-1.573, 6.356, 0.286], [3.145, 3.632, 0.286], [0.0, 3.632, 0.286], [-4.718, 6.356, 2.252], [-3.145, 3.632, 2.252], [-1.573, 6.356, 2.252], [3.145, 3.632, 2.252], [0.0, 3.632, 2.252], [-3.145, 5.448, 2.919], [-1.573, 2.724, 2.919], [0.0, 5.448, 2.919], [0.0, 0.0, 2.919], [1.573, 2.724, 2.919], [-3.143, 5.452, 4.805], [-1.57, 2.721, 4.806], [-0.001, 5.444, 4.808], [0.001, 0.003, 4.815], [1.574, 2.726, 4.804], [-4.714, 6.364, 5.392], [-3.144, 3.631, 5.375], [-1.571, 6.356, 5.392], [3.139, 3.632, 5.401], [0.001, 3.624, 5.4], [-3.145, 3.627, 7.315], [1.588, 0.935, 7.344], [-1.569, 6.358, 7.348], [0.006, 3.609, 7.359], [3.123, 3.636, 7.362], [0.01, 0.024, 7.985], [0.011, 5.437, 7.993], [-3.147, 5.43, 8.006], [-1.591, 2.733, 8.034], [1.571, 2.728, 8.1], [0.044, 0.102, 9.838], [-0.003, 5.398, 9.855], [-3.159, 5.401, 9.879], [-1.606, 2.721, 9.919], [1.585, 2.74, 10.048], [-1.566, 6.376, 10.277], [3.206, 3.671, 10.485], [-0.083, 3.639, 10.506], [-4.639, 6.338, 10.515], [-3.2, 3.584, 10.55], [-1.531, 6.726, 12.183], [1.553, 2.829, 12.539], [-3.761, 3.518, 12.563], [3.424, 3.6, 12.613], [-0.291, 3.593, 12.615], [-4.032, 6.308, 12.633], [-2.708, 7.427, 14.158], [0.508, 4.724, 14.231], [-0.354, 2.0, 14.245], [-3.476, 4.724, 14.3], [-1.551, 5.496, 14.524], [1.584, 2.779, 14.617], [-5.514, 5.498, 14.62], [-2.309, 2.788, 14.638], [2.456, 3.943, 16.202], [-1.47, 3.948, 16.2], [-0.71, 6.649, 16.162], [1.655, 1.213, 16.193], [-0.345, 2.011, 16.503], [0.442, 4.744, 16.489], [-3.495, 4.734, 16.486], [-2.71, 7.45, 16.486], [-0.278, 0.458, 18.082], [0.51, 3.194, 18.087], [-3.424, 3.194, 18.084], [-2.639, 5.915, 18.082], [1.649, 1.256, 18.401], [2.437, 3.98, 18.405], [-1.496, 3.985, 18.402], [-0.714, 6.705, 18.399], [-4.579, 5.164, 19.995], [2.502, 2.438, 19.985], [-1.428, 2.443, 19.988], [-0.642, 5.166, 19.995], [-2.653, 5.954, 20.31], [-0.291, 0.507, 20.306], [0.498, 3.233, 20.306], [-3.434, 3.235, 20.308]]}, "structure_relaxed_in_r2scan": {"lattice_angstrom": [[4.718, 2.724, 0.0], [-6.291, 5.448, 0.0], [-2.696, 2.155, 35.525]], "species": ["C", "C", "C", "C", "W", "W", "W", "W", "C", "C", "C", "C", "W", "W", "W", "W", "N", "N", "N", "Ga", "Ga", "Ga", "Ga", "N", "N", "N", "N", "N", "Ga", "Ga", "Al", "Al", "Al", "Al", "Al", "N", "N", "N", "N", "N", "Ga", "Ga", "Ga", "Ga", "Ga", "N", "N", "N", "N", "N", "Al", "Al", "Al", "Al", "Al", "N", "N", "N", "N", "N", "Ga", "Ga", "Ga", "Ga", "Ga", "N", "N", "N", "N", "N", "Al", "Al", "Al", "Al", "Al", "N", "N", "N", "N", "N", "Ga", "Ga", "Ga", "Ga", "Ga", "N", "N", "N", "N", "N", "Al", "Al", "Al", "Al", "Al", "N", "N", "N", "N", "N", "W", "C", "W", "W", "W", "W", "C", "C", "C", "C", "W", "W", "W", "W", "C", "C", "C", "C", "W", "W", "W", "W", "C", "C", "C", "C", "W", "W", "W", "W", "C", "C", "C", "C", "W", "W", "W", "W"], "cartesian_positions_angstrom": [[0.026, 2.345, -13.622], [0.788, 5.069, -13.638], [-3.13, 5.055, -13.643], [3.958, 2.334, -13.636], [-1.209, 5.86, -13.338], [-1.995, 3.129, -13.308], [-5.101, 5.844, -13.326], [1.966, 3.117, -13.317], [-5.066, 4.333, -11.811], [-1.225, 4.383, -11.815], [-1.883, 1.596, -11.807], [1.997, 1.591, -11.78], [0.067, 2.379, -11.416], [3.979, 2.342, -11.394], [0.64, 5.162, -11.412], [-3.137, 5.106, -11.3], [-3.206, 3.522, -9.904], [0.593, 3.625, -9.916], [-2.365, 6.44, -9.912], [2.486, 4.328, -9.873], [-1.633, 6.342, -8.13], [-3.168, 3.643, -7.99], [0.04, 3.649, -8.028], [1.577, 2.719, -7.231], [-0.044, 5.463, -7.353], [-1.539, 2.805, -7.247], [-1.546, 8.13, -7.292], [-3.141, 5.434, -7.278], [-4.698, 6.361, -7.778], [3.191, 3.656, -7.786], [-3.132, 5.435, -5.38], [-1.561, 2.755, -5.37], [-0.011, 5.451, -5.435], [0.01, -0.024, -5.371], [1.568, 2.729, -5.343], [-4.713, 6.348, -4.813], [-3.156, 3.626, -4.816], [-1.572, 6.346, -4.81], [3.159, 3.638, -4.822], [0.009, 3.65, -4.8], [-4.718, 6.356, -2.846], [-3.145, 3.632, -2.846], [-1.573, 6.356, -2.846], [3.145, 3.632, -2.846], [0.0, 3.632, -2.846], [-3.145, 5.448, -2.178], [-1.573, 2.724, -2.178], [0.0, 5.448, -2.178], [0.0, 0.0, -2.178], [1.573, 2.724, -2.178], [-3.145, 5.448, -0.286], [-1.573, 2.724, -0.286], [0.0, 5.448, -0.286], [0.0, 0.0, -0.286], [1.573, 2.724, -0.286], [-4.718, 6.356, 0.286], [-3.145, 3.632, 0.286], [-1.573, 6.356, 0.286], [3.145, 3.632, 0.286], [0.0, 3.632, 0.286], [-4.718, 6.356, 2.252], [-3.145, 3.632, 2.252], [-1.573, 6.356, 2.252], [3.145, 3.632, 2.252], [0.0, 3.632, 2.252], [-3.145, 5.448, 2.919], [-1.573, 2.724, 2.919], [0.0, 5.448, 2.919], [0.0, 0.0, 2.919], [1.573, 2.724, 2.919], [-3.14, 5.446, 4.811], [-1.567, 2.716, 4.812], [0.002, 5.438, 4.813], [0.004, -0.001, 4.821], [1.577, 2.722, 4.81], [-4.709, 6.359, 5.384], [-3.141, 3.625, 5.368], [-1.567, 6.35, 5.385], [3.143, 3.628, 5.395], [0.005, 3.62, 5.394], [-3.137, 3.616, 7.317], [1.595, 0.924, 7.347], [-1.56, 6.346, 7.349], [0.015, 3.6, 7.364], [3.13, 3.627, 7.366], [0.018, 0.009, 7.966], [0.021, 5.428, 7.989], [-3.137, 5.419, 7.988], [-1.581, 2.725, 8.022], [1.579, 2.715, 8.083], [0.039, 0.086, 9.833], [-0.002, 5.391, 9.865], [-3.159, 5.392, 9.874], [-1.598, 2.71, 9.921], [1.598, 2.716, 10.051], [-1.571, 6.362, 10.284], [3.209, 3.663, 10.455], [-0.066, 3.627, 10.489], [-4.647, 6.312, 10.494], [-3.186, 3.582, 10.553], [-1.525, 6.745, 12.197], [1.597, 2.815, 12.52], [-3.78, 3.524, 12.548], [3.466, 3.597, 12.608], [-0.22, 3.555, 12.592], [-4.013, 6.287, 12.657], [-2.71, 7.41, 14.118], [0.508, 4.716, 14.226], [-0.357, 1.994, 14.253], [-3.482, 4.747, 14.26], [-1.545, 5.498, 14.53], [1.589, 2.791, 14.608], [-5.538, 5.518, 14.636], [-2.299, 2.799, 14.634], [2.434, 3.957, 16.186], [-1.492, 3.955, 16.193], [-0.727, 6.676, 16.164], [1.645, 1.236, 16.182], [-0.365, 2.037, 16.502], [0.432, 4.767, 16.482], [-3.511, 4.763, 16.479], [-2.719, 7.476, 16.497], [-0.326, 0.499, 18.08], [0.465, 3.237, 18.074], [-3.468, 3.23, 18.073], [-2.684, 5.954, 18.074], [1.609, 1.299, 18.396], [2.395, 4.026, 18.399], [-1.536, 4.028, 18.395], [-0.75, 6.747, 18.396], [-4.64, 5.219, 19.983], [2.433, 2.494, 19.974], [-1.498, 2.5, 19.98], [-0.707, 5.225, 19.984], [-2.713, 6.018, 20.305], [-0.352, 0.566, 20.3], [0.433, 3.296, 20.297], [-3.497, 3.297, 20.304]]}}, {"contact_face": "(0001)", "contact_strains_percent": [-4.8, -4.8], "area_angstrom2": 60.0, "formula": "C36Al26Ga28N62W45", "electron_barrier_eV": 1.43, "hole_barrier_eV": 2.75, "interface_energy_J_per_m2": 2.76, "rough_electron_barrier_at_the_opposite_face_eV": 2.8, "k_mesh": [4, 4, 1], "largest_force_eV_per_angstrom": 0.067, "relaxation_settled": true, "thickest_mixed_layer_angstrom": 0.0, "contact_atoms": 81, "contact_atoms_over_3.6_angstrom_from_the_semiconductors": 45, "structure_from_the_learned_potential": {"lattice_angstrom": [[6.291, 5.448, 0.0], [-7.864, 2.724, 0.0], [-1.573, 2.73, 35.091]], "species": ["W", "W", "W", "W", "W", "W", "W", "W", "W", "C", "C", "C", "C", "C", "C", "C", "C", "C", "W", "W", "W", "W", "W", "W", "W", "W", "W", "N", "N", "N", "N", "N", "N", "Ga", "Ga", "Ga", "Ga", "Ga", "Ga", "Ga", "N", "N", "N", "N", "N", "N", "N", "Al", "Al", "Al", "Al", "Al", "Al", "Al", "N", "N", "N", "N", "N", "N", "N", "Ga", "Ga", "Ga", "Ga", "Ga", "Ga", "Ga", "N", "N", "N", "N", "N", "N", "N", "Al", "Al", "Al", "Al", "Al", "Al", "Al", "N", "N", "N", "N", "N", "N", "N", "Ga", "Ga", "Ga", "Ga", "Ga", "Ga", "Ga", "N", "N", "N", "N", "N", "N", "N", "Al", "Al", "Al", "Al", "Al", "Al", "Al", "N", "N", "N", "N", "N", "N", "N", "Ga", "Ga", "Ga", "Ga", "Ga", "Ga", "Ga", "N", "N", "N", "N", "N", "N", "N", "Al", "Al", "Al", "Al", "Al", "N", "N", "N", "N", "N", "N", "N", "W", "W", "W", "W", "W", "W", "W", "W", "W", "C", "C", "C", "C", "C", "C", "C", "C", "C", "W", "W", "W", "W", "W", "W", "W", "W", "W", "C", "C", "C", "C", "C", "C", "C", "C", "C", "W", "W", "W", "W", "W", "W", "W", "W", "W", "C", "C", "C", "C", "C", "C", "C", "C", "C"], "cartesian_positions_angstrom": [[-1.572, 0.911, -14.057], [2.616, 4.539, -14.037], [-2.096, 3.641, -14.037], [-6.809, 2.723, -14.036], [-4.717, 4.542, -14.044], [-2.624, 6.353, -14.035], [0.532, 2.726, -14.035], [-4.196, 1.824, -14.034], [0.001, 5.45, -13.992], [1.602, 1.505, -12.622], [3.648, 3.313, -12.622], [-3.674, 3.36, -12.621], [3.148, 6.066, -12.591], [-1.04, 2.417, -12.592], [5.757, 5.146, -12.591], [1.063, 4.215, -12.563], [0.54, 6.987, -12.563], [-1.599, 5.149, -12.562], [-1.571, 0.912, -11.236], [-2.045, 3.616, -11.115], [-6.855, 2.693, -11.114], [2.611, 4.598, -11.114], [-2.638, 6.404, -11.104], [-4.145, 1.814, -11.104], [0.495, 2.692, -11.107], [-4.716, 4.544, -11.106], [0.001, 5.452, -11.033], [3.63, 3.416, -9.835], [-3.581, 3.33, -9.835], [1.523, 1.444, -9.836], [-1.111, 6.657, -9.775], [1.604, 5.809, -9.775], [-0.488, 3.881, -9.776], [-3.189, 3.593, -7.938], [-6.3, 3.689, -7.94], [3.201, 3.611, -7.938], [1.567, 6.288, -7.901], [-1.51, 6.384, -7.901], [-0.055, 3.67, -7.901], [-1.571, 0.904, -8.047], [-3.087, 5.419, -7.294], [-4.772, 2.688, -7.294], [1.569, 2.788, -7.294], [3.188, 5.431, -7.297], [-1.607, 2.694, -7.299], [-7.869, 2.768, -7.297], [0.0, 5.447, -7.2], [-4.733, 2.715, -5.385], [-3.129, 5.438, -5.384], [-1.584, 2.709, -5.388], [0.001, 5.447, -5.338], [-0.005, 0.018, -5.386], [1.574, 2.741, -5.384], [3.165, 5.444, -5.386], [-6.294, 3.642, -4.82], [3.157, 3.628, -4.82], [-3.153, 3.623, -4.821], [-1.574, 6.37, -4.807], [-1.572, 0.907, -4.805], [-0.012, 3.621, -4.808], [1.587, 6.349, -4.807], [-6.291, 3.632, -2.846], [3.145, 3.632, -2.846], [-3.145, 3.632, -2.846], [-1.573, 6.356, -2.846], [-1.573, 0.908, -2.846], [0.0, 3.632, -2.846], [1.573, 6.356, -2.846], [-4.718, 2.724, -2.178], [-3.145, 5.448, -2.178], [-1.573, 2.724, -2.178], [0.0, 5.448, -2.178], [0.0, 0.0, -2.178], [1.573, 2.724, -2.178], [3.145, 5.448, -2.178], [-4.718, 2.724, -0.286], [-3.145, 5.448, -0.286], [-1.573, 2.724, -0.286], [0.0, 5.448, -0.286], [0.0, 0.0, -0.286], [1.573, 2.724, -0.286], [3.145, 5.448, -0.286], [-6.291, 3.632, 0.286], [3.145, 3.632, 0.286], [-3.145, 3.632, 0.286], [-1.573, 6.356, 0.286], [-1.573, 0.908, 0.286], [0.0, 3.632, 0.286], [1.573, 6.356, 0.286], [-6.291, 3.632, 2.252], [3.145, 3.632, 2.252], [-3.145, 3.632, 2.252], [-1.573, 6.356, 2.252], [-1.573, 0.908, 2.252], [0.0, 3.632, 2.252], [1.573, 6.356, 2.252], [-4.718, 2.724, 2.919], [-3.145, 5.448, 2.919], [-1.573, 2.724, 2.919], [0.0, 5.448, 2.919], [0.0, 0.0, 2.919], [1.573, 2.724, 2.919], [3.145, 5.448, 2.919], [-4.725, 2.745, 4.809], [-3.122, 5.446, 4.808], [-1.585, 2.707, 4.808], [-0.001, 5.449, 4.791], [0.002, 0.001, 4.85], [1.575, 2.722, 4.79], [3.148, 5.451, 4.79], [-6.29, 3.657, 5.439], [3.156, 3.628, 5.338], [-3.145, 3.632, 5.407], [-1.55, 6.343, 5.439], [-1.594, 0.896, 5.439], [-0.008, 3.625, 5.339], [1.572, 6.367, 5.34], [-0.001, 3.622, 7.258], [3.156, 3.639, 7.257], [1.562, 6.363, 7.26], [-3.145, 3.634, 7.365], [-1.479, 6.295, 7.426], [-1.673, 0.859, 7.426], [-6.283, 3.744, 7.425], [-0.0, 0.002, 7.975], [-3.161, 5.48, 8.011], [-1.54, 2.724, 8.012], [-4.736, 2.698, 8.012], [3.019, 5.369, 8.096], [0.131, 5.38, 8.096], [1.566, 2.872, 8.092], [1.576, 4.533, 9.348], [-7.859, 2.728, 9.761], [-4.574, 2.491, 9.847], [-3.419, 5.451, 9.847], [-1.436, 2.971, 9.847], [-3.144, 3.636, 10.255], [-6.222, 3.012, 10.759], [-2.148, 6.616, 10.762], [-1.062, 1.286, 10.763], [-0.097, 4.134, 10.846], [2.765, 3.307, 10.842], [2.054, 6.203, 10.85], [1.573, 4.546, 12.198], [-5.741, 4.51, 12.249], [-1.089, 5.455, 12.251], [-2.602, 0.953, 12.252], [-7.863, 2.731, 12.275], [-3.143, 3.64, 12.338], [1.006, 7.28, 12.351], [-0.506, 2.69, 12.35], [4.221, 3.672, 12.35], [-2.106, 2.428, 13.748], [-4.711, 3.342, 13.75], [-2.616, 5.142, 13.75], [2.087, 6.035, 13.752], [2.606, 3.356, 13.752], [0.027, 4.245, 13.754], [0.561, 1.535, 13.761], [4.686, 5.173, 13.761], [-0.527, 6.928, 13.762], [1.574, 4.547, 15.198], [-7.862, 2.731, 15.207], [-5.761, 4.55, 15.21], [-2.625, 0.917, 15.21], [-1.047, 5.449, 15.211], [-0.518, 2.73, 15.212], [4.193, 3.643, 15.212], [1.047, 7.266, 15.213], [-3.144, 3.639, 15.226], [2.097, 6.064, 16.673], [4.722, 5.154, 16.669], [-0.526, 6.97, 16.67], [-0.001, 4.241, 16.673], [2.626, 3.335, 16.673], [-2.621, 5.154, 16.675], [-2.093, 2.428, 16.674], [0.525, 1.517, 16.67], [-4.718, 3.334, 16.675], [1.574, 4.548, 18.128], [-3.668, 6.366, 18.135], [-1.047, 5.457, 18.132], [-0.522, 2.73, 18.135], [-5.766, 4.548, 18.132], [-3.144, 3.64, 18.131], [-2.62, 0.915, 18.132], [-7.863, 2.732, 18.142], [-5.243, 1.824, 18.135], [2.098, 6.063, 19.584], [4.722, 5.154, 19.601], [-0.526, 6.97, 19.601], [-0.002, 4.243, 19.584], [2.624, 3.335, 19.584], [-2.619, 5.152, 19.59], [-2.097, 2.428, 19.591], [0.525, 1.518, 19.602], [-4.718, 3.338, 19.59]]}, "structure_relaxed_in_r2scan": {"lattice_angstrom": [[6.291, 5.448, 0.0], [-7.864, 2.724, 0.0], [-1.579, 2.737, 34.96]], "species": ["W", "W", "W", "W", "W", "W", "W", "W", "W", "C", "C", "C", "C", "C", "C", "C", "C", "C", "W", "W", "W", "W", "W", "W", "W", "W", "W", "N", "N", "N", "N", "N", "N", "Ga", "Ga", "Ga", "Ga", "Ga", "Ga", "Ga", "N", "N", "N", "N", "N", "N", "N", "Al", "Al", "Al", "Al", "Al", "Al", "Al", "N", "N", "N", "N", "N", "N", "N", "Ga", "Ga", "Ga", "Ga", "Ga", "Ga", "Ga", "N", "N", "N", "N", "N", "N", "N", "Al", "Al", "Al", "Al", "Al", "Al", "Al", "N", "N", "N", "N", "N", "N", "N", "Ga", "Ga", "Ga", "Ga", "Ga", "Ga", "Ga", "N", "N", "N", "N", "N", "N", "N", "Al", "Al", "Al", "Al", "Al", "Al", "Al", "N", "N", "N", "N", "N", "N", "N", "Ga", "Ga", "Ga", "Ga", "Ga", "Ga", "Ga", "N", "N", "N", "N", "N", "N", "N", "Al", "Al", "Al", "Al", "Al", "N", "N", "N", "N", "N", "N", "N", "W", "W", "W", "W", "W", "W", "W", "W", "W", "C", "C", "C", "C", "C", "C", "C", "C", "C", "W", "W", "W", "W", "W", "W", "W", "W", "W", "C", "C", "C", "C", "C", "C", "C", "C", "C", "W", "W", "W", "W", "W", "W", "W", "W", "W", "C", "C", "C", "C", "C", "C", "C", "C", "C"], "cartesian_positions_angstrom": [[-1.574, 0.899, -14.012], [2.61, 4.534, -14.006], [-2.096, 3.625, -14.013], [-6.817, 2.709, -14.007], [-4.719, 4.531, -14.012], [-2.633, 6.35, -14.01], [0.524, 2.712, -14.004], [-4.193, 1.81, -14.005], [-0.004, 5.44, -14.004], [1.587, 1.49, -12.584], [3.644, 3.322, -12.583], [-3.664, 3.338, -12.584], [3.152, 6.055, -12.55], [-1.041, 2.402, -12.55], [5.76, 5.138, -12.546], [1.045, 4.211, -12.54], [0.542, 6.963, -12.545], [-1.594, 5.148, -12.561], [-1.572, 0.9, -11.147], [-2.05, 3.639, -11.152], [-6.835, 2.671, -11.127], [2.592, 4.58, -11.138], [-2.625, 6.36, -11.119], [-4.168, 1.797, -11.113], [0.492, 2.69, -11.095], [-4.723, 4.535, -11.109], [-0.018, 5.44, -11.098], [3.624, 3.429, -9.846], [-3.552, 3.322, -9.848], [1.502, 1.409, -9.838], [-1.171, 6.689, -9.751], [1.616, 5.836, -9.759], [-0.459, 3.824, -9.754], [-3.181, 3.577, -7.924], [-6.322, 3.69, -7.914], [3.21, 3.632, -7.922], [1.582, 6.282, -7.878], [-1.52, 6.409, -7.867], [-0.07, 3.658, -7.866], [-1.572, 0.912, -8.246], [-3.093, 5.412, -7.288], [-4.776, 2.695, -7.289], [1.578, 2.79, -7.286], [3.205, 5.441, -7.291], [-1.613, 2.677, -7.288], [-7.889, 2.786, -7.283], [-0.004, 5.45, -7.196], [-4.736, 2.717, -5.386], [-3.131, 5.436, -5.385], [-1.588, 2.699, -5.401], [-0.001, 5.45, -5.338], [-0.017, 0.027, -5.398], [1.576, 2.744, -5.384], [3.174, 5.45, -5.403], [-6.295, 3.645, -4.81], [3.158, 3.631, -4.81], [-3.154, 3.623, -4.81], [-1.576, 6.372, -4.799], [-1.574, 0.909, -4.784], [-0.012, 3.623, -4.8], [1.586, 6.351, -4.8], [-6.291, 3.632, -2.846], [3.145, 3.632, -2.846], [-3.145, 3.632, -2.846], [-1.573, 6.356, -2.846], [-1.573, 0.908, -2.846], [0.0, 3.632, -2.846], [1.573, 6.356, -2.846], [-4.718, 2.724, -2.178], [-3.145, 5.448, -2.178], [-1.573, 2.724, -2.178], [0.0, 5.448, -2.178], [0.0, 0.0, -2.178], [1.573, 2.724, -2.178], [3.145, 5.448, -2.178], [-4.718, 2.724, -0.286], [-3.145, 5.448, -0.286], [-1.573, 2.724, -0.286], [0.0, 5.448, -0.286], [0.0, 0.0, -0.286], [1.573, 2.724, -0.286], [3.145, 5.448, -0.286], [-6.291, 3.632, 0.286], [3.145, 3.632, 0.286], [-3.145, 3.632, 0.286], [-1.573, 6.356, 0.286], [-1.573, 0.908, 0.286], [0.0, 3.632, 0.286], [1.573, 6.356, 0.286], [-6.291, 3.632, 2.252], [3.145, 3.632, 2.252], [-3.145, 3.632, 2.252], [-1.573, 6.356, 2.252], [-1.573, 0.908, 2.252], [0.0, 3.632, 2.252], [1.573, 6.356, 2.252], [-4.718, 2.724, 2.919], [-3.145, 5.448, 2.919], [-1.573, 2.724, 2.919], [0.0, 5.448, 2.919], [0.0, 0.0, 2.919], [1.573, 2.724, 2.919], [3.145, 5.448, 2.919], [-4.724, 2.745, 4.81], [-3.12, 5.446, 4.81], [-1.582, 2.708, 4.811], [-0.001, 5.449, 4.792], [0.003, 0.0, 4.851], [1.575, 2.722, 4.792], [3.152, 5.451, 4.791], [-6.287, 3.658, 5.437], [3.157, 3.629, 5.336], [-3.143, 3.633, 5.407], [-1.548, 6.344, 5.44], [-1.591, 0.896, 5.439], [-0.004, 3.628, 5.342], [1.575, 6.365, 5.337], [0.011, 3.623, 7.268], [3.163, 3.64, 7.256], [1.565, 6.359, 7.259], [-3.141, 3.634, 7.369], [-1.474, 6.297, 7.432], [-1.662, 0.862, 7.43], [-6.279, 3.743, 7.427], [0.007, 0.002, 7.974], [-3.152, 5.48, 8.001], [-1.536, 2.723, 8.002], [-4.734, 2.696, 7.997], [3.029, 5.376, 8.081], [0.134, 5.377, 8.088], [1.583, 2.87, 8.08], [1.618, 4.552, 9.381], [-7.859, 2.73, 9.774], [-4.585, 2.496, 9.842], [-3.404, 5.448, 9.848], [-1.452, 2.951, 9.849], [-3.155, 3.633, 10.232], [-6.221, 3.002, 10.738], [-2.157, 6.629, 10.727], [-1.049, 1.282, 10.726], [-0.14, 4.117, 10.875], [2.766, 3.316, 10.845], [2.036, 6.199, 10.845], [1.565, 4.548, 12.187], [-5.74, 4.512, 12.253], [-1.106, 5.443, 12.26], [-2.606, 0.969, 12.254], [-7.883, 2.723, 12.273], [-3.158, 3.634, 12.33], [1.006, 7.282, 12.349], [-0.534, 2.692, 12.353], [4.223, 3.652, 12.352], [-2.12, 2.43, 13.734], [-4.731, 3.341, 13.731], [-2.631, 5.136, 13.734], [2.083, 6.045, 13.704], [2.601, 3.347, 13.704], [-0.0, 4.244, 13.709], [0.55, 1.522, 13.717], [4.684, 5.175, 13.71], [-0.544, 6.936, 13.718], [1.563, 4.545, 15.148], [-7.873, 2.729, 15.176], [-5.773, 4.548, 15.169], [-2.636, 0.914, 15.169], [-1.059, 5.447, 15.171], [-0.531, 2.727, 15.174], [4.184, 3.64, 15.173], [1.035, 7.266, 15.173], [-3.156, 3.636, 15.188], [2.086, 6.055, 16.612], [4.709, 5.153, 16.61], [-0.536, 6.966, 16.609], [-0.007, 4.242, 16.611], [2.61, 3.337, 16.612], [-2.63, 5.152, 16.619], [-2.105, 2.424, 16.619], [0.517, 1.516, 16.61], [-4.731, 3.333, 16.618], [1.563, 4.545, 18.056], [-3.678, 6.361, 18.06], [-1.057, 5.451, 18.06], [-0.533, 2.728, 18.061], [-5.775, 4.545, 18.061], [-3.154, 3.636, 18.064], [-2.633, 0.913, 18.059], [-7.873, 2.729, 18.063], [-5.253, 1.822, 18.062], [2.084, 6.059, 19.502], [4.71, 5.153, 19.508], [-0.536, 6.967, 19.508], [-0.006, 4.24, 19.505], [2.614, 3.336, 19.502], [-2.627, 5.148, 19.505], [-2.106, 2.427, 19.506], [0.516, 1.516, 19.508], [-4.724, 3.336, 19.505]]}}], "notes_on_the_results": {"notes": ["in cells 1 and 4 the two interfaces together hold much more N than the semiconductor's formula gives, as the search could add and remove atoms; a real contact with less N to draw on could have another barrier", "the search could add or remove atoms at the chemical potentials given, as if from a reservoir, and the interface energy includes what that gained; had the two crystals been their only source, with pure elements left over or the alloy's proportions shifted, the same cells would give 3.52 J/m², or less if those elements reacted in turn"]}, "run_times": ["structure search with the learned potential PET-MAD, 8 runs (87 to 208 atoms): 410 to 1,070 s each on 16 vCPUs (AMD EPYC, Intel Xeon).", "r²SCAN relaxation in our DFT code, 4 runs (138 to 208 atoms): 240 to 592 s each on 16 vCPUs (AMD EPYC, Intel Xeon).", "r²SCAN single point in our DFT code (208 atoms): 876 s on 16 vCPUs (AMD EPYC).", "r²SCAN single point in our DFT code, 3 runs (138 to 197 atoms): 130 to 202 s each on 16 vCPUs (AMD EPYC, Intel Xeon)."]}